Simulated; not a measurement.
{"formula": "Nb5P3", "space_group": "Pnma", "property": "orbital make-up of the electronic states", "method": {"name": "r²SCAN, with Löwdin's projections of the states", "program": "our DFT code", "known_error": "In our tests on 61 crystals, our DFT code and VASP agreed within 0.05 eV on a centre and 1 point on a share nine times in ten, but another choice of orbitals often changes a share by 10 to 60% of itself, and typically moves a centre by 0.1 eV, or by 0.3 for an early metal's d and 0.7 for a metal's p."}, "notes": ["Our DFT code projects the states on free atoms' orbitals, made orthogonal by Löwdin's method, and our own script averages over energy, so counts and shares are approximate.", "A shell's centre is the mean energy of the middle 80% of its filled states, over all its element's atoms, and its marks are the means around their 10% and 90% points. Its count includes its share of the bonds, so a formally empty shell has one too.", "Energies are from the Fermi level, and states are counted down to −17 eV. A shell may have gaps between its marks, so its centre is a mean and needn't be a level. Weight in a distant band can pull a mark far out, and the centre too.", "Densities of states are of both spins, and are converged to about 5%, except beside narrow peaks and in dips. Those at the Fermi level are averaged over about 0.1 eV, so beside a steep edge they take in its tail.", "The rest of the states lies in shells that aren't named, such as most elements' outer s, or in no orbital, as between the atoms. Most metals' empty p shells aren't projected on, so their neighbours' counts and shares take in part of that weight."], "values": {"filled_shells": {"Nb 4d": {"electrons_per_atom": 4.4, "centre_eV": -3.02, "lower_mark_eV": -7.2, "upper_mark_eV": -0.8}, "P 3p": {"electrons_per_atom": 3.5, "centre_eV": -4.94, "lower_mark_eV": -6.6, "upper_mark_eV": -2.7}}, "states_at_the_fermi_level_per_eV_per_atom": 0.52, "mean_states_per_eV_per_atom_in_ranges_from_the_fermi_level": {"−1.5 to 0 eV": 0.45, "−0.3 to 0 eV": 0.42, "0 to 0.3 eV": 0.62, "0 to 1.5 eV": 0.67}, "shares_at_the_fermi_level_percent": {"Nb 4d": 87, "P 3p": 7, "the rest": 6}, "states_at_the_fermi_level_per_eV_per_atom_of_its_element": {"Nb 4d": 0.72, "P 3p": 0.091}}, "structure": {"cell": {"a": 25.463, "b": 3.443, "c": 11.512}, "sites": [["Nb", "4c", 0.0006, 0.25, 0.108], ["Nb", "4c", 0.0356, 0.25, 0.415], ["Nb", "4c", 0.0455, 0.25, 0.6942], ["Nb", "4c", 0.1517, 0.25, 0.5563], ["Nb", "4c", 0.177, 0.25, 0.9592], ["Nb", "4c", 0.2404, 0.25, 0.3444], ["Nb", "4c", 0.2739, 0.25, 0.6197], ["Nb", "4c", 0.3623, 0.25, 0.8429], ["Nb", "4c", 0.3758, 0.25, 0.2887], ["Nb", "4c", 0.3987, 0.25, 0.568], ["P", "4c", 0.0728, 0.25, 0.919], ["P", "4c", 0.1586, 0.25, 0.1875], ["P", "4c", 0.1969, 0.25, 0.7456], ["P", "4c", 0.2802, 0.25, -0.0005], ["P", "4c", 0.4232, 0.25, 0.0518], ["P", "4c", 0.451, 0.25, 0.7493]], "relaxed_in": "r²SCAN", "starting_structure": "a calculated one from the Materials Project"}, "ground_state": {"method": "r²SCAN", "program": "our DFT code", "energy_above_hull_meV_per_atom": 0, "magnetic_order": "none"}, "notes_on_the_results": {"notes": ["Within 1.5 eV of the Fermi level the density of states, per eV and atom and averaged over about 0.1 eV, is highest (0.76) at the upper end of that range. Within 1.5 eV of the Fermi level it is lowest (0.30) at −0.75 eV."]}, "run_times": {"this_property": ["Our DFT code, r²SCAN single point with density of states (64 atoms, 90 k-points, 342-point k-mesh for the density of states): 12 min on 16 vCPUs (AMD EPYC)."]}}